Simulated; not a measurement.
{"formula": "Y6RhP2Se3", "space_group": "C2/m", "property": "electric field gradients and quadrupole couplings", "method": {"name": "r²SCAN", "program": "dft", "known_error": "In our tests on 74 crystals, 83 quadrupole couplings of various elements lay typically 10% from the measured ones, and within 25% four times in five, though small ones can be far off."}, "notes": ["The gradients are for atoms at rest. Vzz is the tensor's principal value of largest size. A site's number counts its element's sites in the structure's order."], "caution": "Some of these results are doubtful; see the notes after them.", "values": {"sites": {"Y1": {"Vzz_1e21_V_per_m2": -0.24, "asymmetry": 0.02}, "Y2": {"Vzz_1e21_V_per_m2": 0.44, "asymmetry": 0.25}, "Y3": {"Vzz_1e21_V_per_m2": -0.95, "asymmetry": 0.7}, "Rh": {"Vzz_1e21_V_per_m2": 3.09, "asymmetry": 0.26}, "P": {"Vzz_1e21_V_per_m2": 0.47, "asymmetry": 0.18, "Vzz_axis": "at 50° to its shortest bond (to Y)"}, "Se1": {"Vzz_1e21_V_per_m2": 0.8, "asymmetry": 0.93}, "Se2": {"Vzz_1e21_V_per_m2": 0.73, "asymmetry": 0.74}}}, "structure": {"cell": {"a": 17.749, "b": 4.021, "c": 8.202, "beta": 104.12}, "sites": [["Y", "4i", 0.1603, 0, 0.0935], ["Y", "4i", 0.1716, 0, 0.5721], ["Y", "4i", 0.4966, 0, 0.7628], ["Rh", "2a", 0, 0, 0], ["P", "4i", 0.3332, 0, 0.6647], ["Se", "2c", 0, 0, 0.5], ["Se", "4i", 0.3305, 0, 0.168]], "relaxed_in": "r²SCAN", "starting_structure": "a calculated one from the Alexandria database"}, "ground_state": {"method": "r²SCAN", "program": "dft", "energy_above_hull_meV_per_atom": 44, "magnetic_order": "none"}, "notes_on_the_results": {"notes": ["By Löwdin's projections, P's p orbital along the axis of Vzz holds 1.37 electrons, and the two across it 1.36 each on average. These counts move charge from anions to cations, so they compare only between sites with like neighbours, and to about 0.03 electron. In our tests an imbalance of under 0.2 electron followed the gradient poorly.", "At Y1, Y2, Y3, Rh, Se1 and Se2, a coarser mesh of k-points may change the gradient by up to a quarter, or by 0.04 × 10²¹ V/m² where it is small.", "Where the asymmetry is near 1, Vzz's sign and axis say little."]}, "run_times": {"this_property": ["r²SCAN single point with electric field gradients, 2 runs (12 atoms): 11 s (288 k-points) and 19 s (756 k-points) on 16 vCPUs.", "r²SCAN single point (12 atoms, 288 k-points): 11 s on 16 vCPUs (AMD EPYC).", "Together these used 11 vCPU-minutes."]}}